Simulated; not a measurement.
{"formula": "La12Ni6Te", "space_group": "Im-3", "property": "Bader charges", "method": {"name": "r²SCAN, with Bader's analysis of the density", "program": "our DFT code", "known_error": "In our tests on over 100 crystals, our DFT code's and VASP's mean charges of an element differed by 0.01 e in the median, and by about 0.3 e at most, in perchlorates, where our DFT code's match a calculation with all the electrons."}, "notes": ["A Bader charge is not an oxidation state: in a salt it's usually smaller, and in an alloy it also counts how the atoms share the space.", "Our own script averages the atoms' charges, and gives any maximum of the density on a bond between two like atoms of a non-metal or metalloid to those atoms.", "Electrons between the atoms, as in an electride, count as an atom's unless the density has a maximum there.", "The values leave out spin–orbit coupling."], "caution": "The crystal's structure or ground state is in some doubt; see the notes after the results.", "structure": {"cell": {"a": 10.282}, "sites": [["La", "24g", 0, 0.1839, 0.3154], ["Ni", "12e", 0.1241, 0, 0.5], ["Te", "2a", 0, 0, 0]], "relaxed_in": "r²SCAN", "starting_structure": "a calculated one from the Alexandria database"}, "values": {"mean_charges_e": {"La": 0.88, "Ni": -1.42, "Te": -1.55}, "mean_basin_volumes_Å3": {"La": 29.2, "Ni": 23.3, "Te": 47.1}, "electrons_outside_the_atoms_per_formula_unit": 0.45}, "ground_state": {"method": "r²SCAN", "program": "our DFT code", "energy_above_hull_meV_per_atom": 25, "magnetic_order": "none", "kind_of_order_is_decided_in_this_method": false}, "notes_on_the_results": {"notes": ["The density has maxima away from the nuclei, whose 0.45 electrons per formula unit belong to no atom.", "The remaining notes are on the crystal's structure and ground state.", "The magnetic order is undecided, since the lowest states are too close to rank with confidence."]}, "run_times": {"this_property": ["Our DFT code, r²SCAN single point with Bader charges (19 atoms, 6×6×6 k-mesh): 23 s on 16 vCPUs (AMD EPYC)."]}}